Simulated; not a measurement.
{"formula": "Pt2PoO4", "space_group": "I4_1/a", "property": "relaxed structure and formation energy", "method": {"name": "r²SCAN", "program": "our DFT code", "known_error": "On oxides and halides in our tests, it missed measured formation enthalpies by 0.07 eV per atom and volumes by 1% on average."}, "notes": ["A learned potential took the relaxation's first steps, and DFT finished it. No distortion of lower symmetry was looked for, except any that an order of spins or orbitals brings, so the crystal may be unstable against one.", "The values with spin–orbit coupling rest on a further run, with no atom moved. All the others leave it out. In our tests on six compounds, our DFT code and VASP differed by 0.01 eV per atom on average in the coupling's effect on the formation energy.", "The hull is built from a list of measured and predicted phases of these elements, in the same method. Most of those were relaxed by a learned potential and then loosely by DFT, which in a few left the potential's cell as it was.", "In our tests the cohesive energies of 22 transition metals missed by 0.4 eV per atom on average, and a compound carries its elements' errors in proportion.", "Without spin–orbit coupling, which lowers free atoms of Tl, Pb, Bi and Po, the cohesive energy is too high.", "The density takes Po's mass number as 209.", "Rough estimates, from structures that learned potentials relaxed, put some other structures of this formula higher, and DFT didn't calculate them.", "Nearly all the compounds of Po from which the hull is built are copies of like elements' compounds, so a missing competing phase is likelier than usual.", "Polonium has no stable isotope, so this crystal is radioactive."], "caution": "Some of these results are doubtful; see the notes after them.", "structure": {"origin_choice": 2, "cell": {"a": 5.958, "c": 9.878}, "sites": [["Pt", "8c", 0, 0, 0], ["Po", "4b", 0, 0.25, 0.625], ["O", "16f", 0.1623, 0.0593, 0.8213]], "relaxed_in": "r²SCAN", "before_relaxation": {"source": "a guess, made by putting other elements into another crystal's structure, with its cell estimated from like compounds, by learned potentials and a fit to DFT's volumes", "space_group": "I4_1/a", "origin_choice": 2, "cell": {"a": 5.95, "c": 9.939}, "sites": [["Pt", "8c", 0, 0, 0], ["Po", "4b", 0, 0.25, 0.625], ["O", "16f", 0.1622, 0.0592, 0.8216]]}}, "values": {"formation_energy_eV_per_atom": -0.679, "energy_above_hull_meV_per_atom": 76, "cohesive_energy_eV_per_atom": 4.23, "band_gap_eV": 0.0, "states_at_fermi_level_per_eV_per_atom": 0.27, "unenhanced_sommerfeld_coefficient_mJ_per_K2_per_mol_of_atoms": 0.64, "density_g_per_cm3": 12.56, "volume_Å3_per_atom": 12.52, "magnetic_order": "none", "formation_energy_with_spin_orbit_eV_per_atom": -0.609, "band_gap_with_spin_orbit_eV": 0.0, "states_at_fermi_level_with_spin_orbit_per_eV_per_atom": 0.52, "dimensions_of_bonding": 3, "is_polar": false, "nearest_neighbours_Å": {"Pt–O": 2.04, "Po–O": 2.37}, "neighbours": {"Pt": "4 O at 2.04 Å and 2 Pt at 2.98 Å [PtO₄ square, angles 80 to 100°]", "Po": "8 O (4 at 2.37 and 4 at 2.45 Å) [distorted PoO₈ triangular dodecahedron]", "O": "2 Pt at 2.04 Å (105° apart) and 2 Po at 2.37 and 2.45 Å"}, "shortest_distances_of_other_pairs_Å": {"Pt–Po": 3.55, "Po–Po": 3.87}, "lowest_mixture_of_other_formulas": [{"formula": "Pt3O4", "space_group": "Pm-3n", "share_of_atoms": 0.5, "formation_energy_eV_per_atom": -0.575, "structure_is_from": "the Materials Project"}, {"formula": "PoO2", "space_group": "Pbca", "share_of_atoms": 0.429, "formation_energy_eV_per_atom": -1.09, "structure_is_by_analogy": true}, {"formula": "Pt", "share_of_atoms": 0.071}], "energy_above_that_mixture_meV_per_atom": 76}, "notes_on_the_results": {"notes": ["The states at the Fermi level are averaged over about 0.1 eV. Its bands overlap so little that this average may be what gives it most of them, so they and the Sommerfeld coefficient are only rough.", "Through its 4 O, Pt shares edges with 2 Po, and corners with 4 Pt (Pt–O–Pt 105°) and 4 Po. Through its 8 O, Po shares edges with 4 Pt and 4 Po, and corners with 8 Pt.", "The formation energy is relative to fcc Pt, simple cubic Po and O₂ molecules.", "The PoO₂ in the mixture lies 73 meV per atom below a measured form, which is in space group Fm-3m (COD 1534201).", "The relaxed crystal is itself among the listed phases, one built by analogy with a form of PbPd₂O₄.", "No lower state came from starting with parallel or opposed spins.", "It has no gap, as the valence and conduction bands overlap, by at least 0.09 eV.", "With spin–orbit coupling it has no gap, as the valence and conduction bands overlap by at least 0.19 eV. Without it there is none, as they overlap by at least 0.09 eV. The two overlaps come from different k-points, so a change in them needn't all be the coupling's. Spin–orbit coupling's change in the states at the Fermi level is so large that it may come from a sharp peak in the density of states, and is then unreliable."]}, "run_times": {"relaxation_and_ground_state": ["The learned potential PET-MAD, first guess at the structure, which DFT may not use (14 atoms): 10 s on 4 vCPUs (AMD EPYC).", "Our DFT code, r²SCAN single point, 5 runs (14 atoms): from 13 s (5×5×5 k-mesh, light settings) to 51 s (5×5×5 k-mesh, spin-polarised, light settings) on 4 vCPUs (Intel Xeon), summing to 2.4 min.", "Our DFT code, r²SCAN single point, 6 runs: from 18 s (14 atoms, 576 k-points) to 1.8 min (28 atoms, 64 k-points, spin-polarised, light settings) on 16 vCPUs (Intel Xeon), summing to 4.3 min.", "Our DFT code, r²SCAN relaxation (14 atoms, 245 k-points, 9 steps): 40 s on 16 vCPUs (Intel Xeon).", "Our DFT code, r²SCAN single point with band energies, 2 runs (14 atoms, 245 k-points): 28 s (bands at 168 k-points) and 1.9 min (bands at 624 k-points) on 16 vCPUs (Intel Xeon).", "Our DFT code, r²SCAN single point with band energies (14 atoms, 245 k-points, bands at 25 k-points): 57 s on 4 vCPUs (Intel Xeon).", "Our DFT code, r²SCAN single point with density of states (14 atoms, 5×5×5 k-mesh, 10×10×10 k-mesh for the density of states): 10 s on 16 vCPUs (Intel Xeon).", "Our DFT code, r²SCAN+SOC single point with density of states (14 atoms, 5×5×5 k-mesh, 10×10×10 k-mesh for the density of states): 3.6 min on 16 vCPUs (Intel Xeon).", "Our DFT code, r²SCAN+SOC single point with band energies (14 atoms, 5×5×5 k-mesh, bands at 12 k-points): 65 s on 16 vCPUs (Intel Xeon).", "Together these used 3.5 vCPU-hours."]}}